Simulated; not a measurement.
{"formula": "La4PdGe2", "space_group": "I-42d", "property": "optical response and colour of a metal", "method": {"name": "r²SCAN", "program": "dft", "known_error": "In our tests on 21 metals, its reflectance near 633 nm missed the measured one by 4 percentage points in the median, but by 19 to 28 in copper, TiN and AuAl₂, and in an earlier test by 38 in VN."}, "notes": ["The spectrum is that of independent particles, without local fields or spin–orbit coupling. The free electrons' damping isn't calculated, but taken as 0.1 eV. The transitions between bands are smeared by 0.1 eV, and their lifetimes, which would smooth peaks and dips, are left out.", "A reflectance is a flat surface's at normal incidence, and the colour is that of its mirror reflection in daylight. They and ε are means over polarisations. The film is free-standing and has that mean ε, and the sunlight is AM1.5G. The sphere is far smaller than the wavelength, and a value for a range is a mean over photon energy.", "r²SCAN misplaces the f levels of La, so the transitions from or to them are unreliable.", "The lowest plasmon is taken as the first energy at which ε₁ rises through zero with an ε₂ under 2, or under 5 if that zero is sharp. The strongest peak of energy loss can lie far higher. Over 8 eV ε₁ often grazes zero, so the plasmon can be many eV wide, and another zero could have counted. Its energy hasn't been tested against measurement."], "structure": {"cell": {"a": 9.144, "c": 9.699}, "sites": [["La", "16e", 0.0693, 0.1913, 0.3153], ["Pd", "4a", 0, 0, 0], ["Ge", "8d", 0.3813, 0.25, 0.125]], "relaxed_in": "r²SCAN", "starting_structure": "a calculated one from the Alexandria database"}, "values": {"unscreened_plasma_energy_of_free_electrons_eV": 1.28, "least_unscreened_plasma_energy_over_polarisations_eV": 1.13, "polarisation_of_plasmon_and_onset": "across c", "lowest_plasmon_eV": 11.75, "interband_onset_eV": null, "reflectance_percent": {"450 nm": 48, "550 nm": 50, "633 nm": 51, "650 nm": 51}, "permittivity_at_633_nm": {"ε1": 3.3, "ε2": 20}, "interband_ε2": {"0.5 eV": 33, "0.75 eV": 23, "1 eV": 23, "1.25 eV": 24, "1.5 eV": 22, "2 eV": 20, "3 eV": 12, "5 eV": 7.4}, "colour_CIELAB": {"L*": 76, "a*": 1, "b*": 2, "C*": 3}, "sunlight_absorbed_by_an_opaque_piece_percent": 49, "daylight_through_a_10_nm_film_percent": 26, "width_of_hyperbolic_range_eV": 0.0, "absorption_of_a_small_sphere_in_water_um2_per_um3": {"400 to 700 nm": 16, "700 to 1350 nm": 4.7}, "mean_interband_ε2_from_800_to_2500_nm": 24}, "ground_state": {"method": "r²SCAN", "program": "dft", "energy_above_hull_meV_per_atom": 56, "magnetic_order": "none"}, "notes_on_the_results": {"notes": ["The free electrons' plasma energy is 1.28 eV (1.3 across c and 1.1 along c). The plasmon is given for light polarised across c, where the crystal conducts best. That polarisation's ε₁ first rises through zero at 0.40 eV, but with an ε₂ of 43 that is too damped to count as a plasmon. The lowest zero that is sharp, or has little loss, is the plasmon at 11.75 eV.", "For light polarised across c, the ε₂ of the transitions between bands is already over 1 at 0.3 eV, the lowest energy that is looked at, so no onset is given. A clear window, in which it stays under 1 just above the plasmon, is looked for only where the plasmon lies under 5 eV.", "At 633 nm, depending on the polarisation, it reflects 50% across c and 53% along c, a contrast of 3 points.", "The absorption of a small sphere of it in water has no strong, clear peak between 0.5 and 5 eV, but rises to 62 μm² per μm³ by 5 eV. The sphere's plasmon needs ε₁ near −3.5 and a small ε₂.", "From 4.13 eV to 5.44 eV, ε₁ is negative for one polarisation and positive for another, and that is the widest of several such stretches. But to count as hyperbolic it has to be larger in size than ε₂ in both, and no such range is 0.05 eV wide. Within that stretch it comes nearest at 4.85 eV, where ε is −1.7 + 7.4i across c and 1.6 + 6.4i along c."]}, "run_times": {"this_property": ["r²SCAN single point with independent-particle optics (14 atoms, 192 k-points, 48-point k-mesh for the optics, 307 bands, k·p interpolation between the k-points): 4.9 min on 4 vCPUs (Intel Xeon)."]}}